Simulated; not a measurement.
{"formula": "Yb2RhRuO6", "space_group": "C2/m", "property": "orbital make-up of the electronic states", "method": {"name": "r²SCAN, with Löwdin's projections of the states", "program": "our DFT code", "known_error": "In our tests on 61 crystals, our DFT code and VASP agreed within 0.05 eV on a centre and 1 point on a share nine times in ten, but another choice of orbitals often changes a share by 10 to 60% of itself, and typically moves a centre by 0.1 eV, or by 0.3 for an early metal's d and 0.7 for a metal's p."}, "notes": ["Our DFT code projects the states on free atoms' orbitals, made orthogonal by Löwdin's method, and our own script averages over energy, so counts and shares are approximate.", "A shell's centre is the mean energy of the middle 80% of its filled states, over all its element's atoms, and its marks are the means around their 10% and 90% points. Its count includes its share of the bonds, so a formally empty shell has one too.", "What a shell has below the lowest energy that is counted, as in the 2s bands of N, O and F, is left out, so its count can be short.", "Energies are from the Fermi level, and states are counted down to −12 eV. A shell may have gaps between its marks, so its centre is a mean and needn't be a level. Weight in a distant band can pull a mark far out, and the centre too.", "Densities of states are of both spins, and are converged to about 5%, except beside narrow peaks and in dips. Those at the Fermi level are averaged over about 0.1 eV, so beside a steep edge they take in its tail.", "The rest of the states lies in shells that aren't named, such as most elements' outer s, or in no orbital, as between the atoms. Most metals' empty p shells aren't projected on, so their neighbours' counts and shares take in part of that weight.", "The d shell of Yb is wide enough to take in part of the neighbours' states, so its weight in the filled states and at the Fermi level can be too high.", "These states are calculated without spin–orbit coupling, which would split Yb 4f.", "The remaining notes are on the crystal's structure and ground state.", "r²SCAN binds trivalent Yb too weakly, by about 0.6 eV for each Yb atom beyond its usual error, and divalent YbCl₂ by 0.4, in our tests against measurement. It also puts Yb's filled 4f levels too high, which narrows the gap of a compound of divalent Yb or closes it.", "The magnetic orders were compared without spin–orbit coupling, which is strong on Ru, and can change which is lowest.", "r²SCAN can give a metal moments that are too large, or that the real one lacks, and can choose the wrong order."], "caution": "The crystal's structure or ground state is in some doubt; see the notes after the results.", "structure": {"cell": {"a": 9.493, "b": 5.38, "c": 5.469, "beta": 124.3}, "sites": [["Yb", "4i", 0.2505, 0, 0.724], ["Rh", "2a", 0, 0, 0], ["Ru", "2d", 0, 0.5, 0.5], ["O", "4i", 0.2529, 0, 0.1314], ["O", "8j", 0.0733, 0.2479, 0.3294]], "relaxed_in": "r²SCAN", "starting_structure": "a calculated one from the Alexandria database"}, "values": {"filled_shells": {"Yb 5d": {"electrons_per_atom": 1.0, "centre_eV": -5.25, "lower_mark_eV": -7.2, "upper_mark_eV": -2.0}, "Yb 4f": {"electrons_per_atom": 13.3, "centre_eV": -1.4, "lower_mark_eV": -2.0, "upper_mark_eV": -0.7}, "Rh 4d": {"electrons_per_atom": 7.3, "centre_eV": -3.19, "lower_mark_eV": -7.0, "upper_mark_eV": -1.0}, "Ru 4d": {"electrons_per_atom": 6.1, "centre_eV": -3.7, "lower_mark_eV": -7.3, "upper_mark_eV": -0.6}, "O 2p": {"electrons_per_atom": 4.9, "centre_eV": -4.84, "lower_mark_eV": -7.1, "upper_mark_eV": -2.1}}, "states_at_the_fermi_level_per_eV_per_atom": 0.85, "mean_states_per_eV_per_atom_in_ranges_from_the_fermi_level": {"−1.5 to 0 eV": 1.43, "−0.3 to 0 eV": 0.42, "0 to 0.3 eV": 0.66, "0 to 1.5 eV": 0.33}, "shares_at_the_fermi_level_percent": {"Yb 4f": 76, "Ru 4d": 11, "O 2p": 8, "Rh 4d": 3, "Yb 5d": 1, "the rest": 1}, "states_at_the_fermi_level_per_eV_per_atom_of_its_element": {"Yb 5d": 0.044, "Yb 4f": 3.23, "Rh 4d": 0.27, "Ru 4d": 0.95, "O 2p": 0.11}}, "ground_state": {"method": "r²SCAN", "program": "our DFT code", "energy_above_hull_meV_per_atom": 113, "magnetic_order": "ferromagnetic", "kind_of_order_is_decided_in_this_method": false}, "notes_on_the_results": {"notes": ["Within 1.5 eV of the Fermi level the density of states, per eV and atom and averaged over about 0.1 eV, is highest (5.99) at the lower end of that range. Within 1.5 eV of the Fermi level it is lowest (0.039) at +0.80 eV.", "The remaining notes are on the crystal's structure and ground state.", "The magnetic order is undecided, since the lowest states are too close to rank with confidence.", "With an open 4f shell on Yb, the crystal may really have a gap: in our tests r²SCAN left none in NaYbS₂, to which HSE06 gave 2.2 eV."]}, "run_times": {"this_property": ["Our DFT code, r²SCAN single point with density of states (10 atoms, 648 k-points, 4,335-point k-mesh for the density of states, spin-polarised): 4.1 min on 16 vCPUs (Intel Xeon)."]}}